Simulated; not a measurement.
{"subject": "Segregation of S in place of Ni to the Σ5 (310)[001] symmetric tilt boundary of NiSi2 (fluorite)", "series": ["Guests in place of Ni at the Σ5 (310)[001] symmetric tilt boundary of NiSi2 (fluorite), in which the guest changes", "S in place of Ni at the grain boundaries of NiSi2 (fluorite), in which the boundary changes"], "method": "Plane-wave PAW r²SCAN, at a cutoff of 480 eV, with no spin–orbit coupling, zero-point energy or entropy. The periodic cell has 168 sites and one guest for every 0.92 nm² of the boundary, 10.1 Å from its images. Its size is fixed, and its second boundary, whose atoms are held, is 12.3 Å away. The learned potential PET-MAD proposed forms at the boundary from 47 starts. r²SCAN relaxed 7 of those forms, mostly the likeliest to be lowest. The perfect crystal, in a cell of 96 sites, was searched likewise. Throughout, the perfect crystal included, the guest replaces one Ni atom. It may prefer another sort of site, which isn't compared here. A guest beside a vacancy wasn't tried, and a large one may lie lower there. Relaxations ran to 0.015 eV/Å, looser than the program's default, on 4 k-points with a Gaussian smearing of 0.25 eV. Each energy is a single point on 28 k-points, at a smearing of 0.15 eV, with a search for lower electronic states, extrapolated to no smearing. In those the program solves a few k-points and interpolates to the rest, which isn't its default, and the search's trials take a coarser mesh. The other cells' meshes are about as dense. The other methods are such single points on r²SCAN's lowest structures, scaled to their own volume of NiSi2: PBEsol (360 eV, lengths × 1.0007) and RPBE (360 eV, lengths × 1.0174). Neighbours are an element's atoms up to 1.25 times as far as its nearest. A segregation energy is a form's energy less that of the guest's lowest form in the perfect crystal, so a negative one means that the boundary binds it. Whether the guest would dissolve or precipitate isn't tested.", "known_errors": "In our tests on 6 cases in conducting compounds, twice the area moved the lowest segregation energy by 0.03 eV on average (3% of the mean size, and at most 0.05 eV), and the change in the work of separation by 0.02 eV on average (2% of the mean size, and at most 0.03 eV). Harder searches on other potentials found a form over 0.05 eV lower, in the bulk or at the boundary, in 1 of 20 random cases, and on the faces in 1 of 20. The wider cells were of NiAl, RuAl and TiN, the searches were in those, ZrN and TaN, and neither had a silicide or an antisite. ", "lab_check": "Too few measurements could be compared to pass or fail our segregation energies in conducting compounds. Against the only one, a loosely measured free energy in NiAl, r²SCAN bound the guest too strongly, by 438% of the measured size.", "clean_boundary": {"method": "r²SCAN", "crystal": "fluorite", "sigma": 5, "disorientation_deg": 36.87, "energy_J_m2": 0.841, "excess_volume_A": 0.36, "roomiest_hole_radius_A": 2.58, "roomiest_hole_radius_in_the_bulk_A": 2.33, "repeat_in_coincidence_cells": 1, "found_by": "A search of 4,698 trials on interatomic potentials, ranked by the learned PET-MAD, varied the grains' slide, the boundary's number of atoms and its repeat, at the crystal's composition. r²SCAN relaxed the lowest candidates, and this is the lowest of those that ended soundly, or the simplest that ties with it."}, "in_the_perfect_crystal": [{"form": "in place of Ni", "r²SCAN": {"site_without_the_guest": {"neighbours": "8 Si at a mean 2.33 Å", "Voronoi_volume_A3": 11.0}, "guest_off_that_site_A": 0.98, "guest_to_neighbours_A": {"Si": [2.23, 2.23, 2.23, 2.23]}, "guest_Voronoi_volume_A3": 14.2, "largest_move_of_the_host_A": 0.33, "guest_Bader_charge_e": -1.74}}], "at_the_boundary": [{"form": "in place of Ni, 1.3 Å from the plane (the roomiest site)", "such_places_per_nm2": 2.18, "r²SCAN": {"site_without_the_guest": {"neighbours": "7 Si at a mean 2.38 Å and 1 Ni at a mean 2.72 Å", "Voronoi_volume_A3": 13.3}, "guest_off_that_site_A": 1.44, "guest_to_neighbours_A": {"Si": [2.17, 2.18]}, "guest_Voronoi_volume_A3": 17.6, "largest_move_of_the_host_A": 0.36, "guest_Bader_charge_e": -1.34, "segregation_energy_eV": -2.62}}, {"form": "in place of Ni, 0.2 Å from the plane", "such_places_per_nm2": 2.18, "r²SCAN": {"site_without_the_guest": {"neighbours": "5 Si at a mean 2.38 Å and 3 Ni at a mean 2.55 Å", "Voronoi_volume_A3": 13.3}, "guest_off_that_site_A": 0.99, "guest_to_neighbours_A": {"Si": [2.15, 2.24], "Ni": [2.27]}, "guest_Voronoi_volume_A3": 16.2, "largest_move_of_the_host_A": 0.71, "guest_Bader_charge_e": -1.28, "segregation_energy_eV": -2.43}}, {"form": "off its site, 1.0 Å from the plane, with one Ni site left empty 1.8 Å away", "such_places_per_nm2": 2.18, "r²SCAN": {"site_without_the_guest": {"neighbours": "7 Si at a mean 2.31 Å", "Voronoi_volume_A3": 11.7}, "guest_off_that_site_A": 1.83, "guest_to_neighbours_A": {"Si": [2.22, 2.25, 2.38, 2.61], "Ni": [2.68]}, "guest_Voronoi_volume_A3": 17.2, "largest_move_of_the_host_A": 1.35, "guest_Bader_charge_e": -1.32, "segregation_energy_eV": -1.84}}, {"form": "off its site, 0.3 Å from the plane, with one Ni site left empty 1.9 Å away", "such_places_per_nm2": 2.18, "r²SCAN": {"site_without_the_guest": {"neighbours": "7 Si at a mean 2.35 Å and 1 Ni at a mean 2.51 Å", "Voronoi_volume_A3": 11.9}, "guest_off_that_site_A": 1.86, "guest_to_neighbours_A": {"Si": [2.21, 2.21, 2.36, 2.76]}, "guest_Voronoi_volume_A3": 16.6, "largest_move_of_the_host_A": 0.38, "guest_Bader_charge_e": -1.36, "segregation_energy_eV": -1.78}}, {"form": "in place of Ni, 1.2 Å from the plane (the tightest site)", "such_places_per_nm2": 2.18, "r²SCAN": {"site_without_the_guest": {"neighbours": "7 Si at a mean 2.30 Å and 1 Ni at a mean 2.43 Å", "Voronoi_volume_A3": 10.7}, "guest_off_that_site_A": 0.95, "guest_to_neighbours_A": {"Si": [2.1, 2.32, 2.38], "Ni": [2.15]}, "guest_Voronoi_volume_A3": 14.4, "largest_move_of_the_host_A": 0.87, "guest_Bader_charge_e": -1.42, "segregation_energy_eV": -0.75}}, {"form": "in place of Ni, 2.0 Å from the plane", "such_places_per_nm2": 2.18, "r²SCAN": {"site_without_the_guest": {"neighbours": "8 Si at a mean 2.32 Å", "Voronoi_volume_A3": 10.8}, "guest_off_that_site_A": 1.46, "guest_to_neighbours_A": {"Si": [2.18, 2.21, 2.36, 2.38], "Ni": [2.87, 3.18]}, "guest_Voronoi_volume_A3": 15.6, "largest_move_of_the_host_A": 1.27, "guest_Bader_charge_e": -1.52, "segregation_energy_eV": -0.68}}], "lowest_form": {"segregation_energy_eV": {"r²SCAN": -2.62, "PBEsol": -2.36, "RPBE": -2.23}, "agreement": "The methods agree on the sign. In r²SCAN, PBEsol and RPBE the boundary binds the guest. They span 0.39 eV, or 15% of the largest."}, "cohesion": {"method": "The cell is parted at the weakest cut that was found for the clean boundary (others may be as weak) by 13 Å of vacuum, with a dipole correction, and relaxed. The change in the work of separation is the guest's energy on the faces less that in its lowest form at the boundary (Rice and Wang's measure), so a positive one strengthens it and a negative one embrittles it. This is ideal brittle parting, with no plasticity, and it matters only as far as the guest gathers there. r²SCAN relaxed 4 of the potential's forms on the faces.", "lab_check": "Too few measurements could be compared to pass or fail our changes to cohesion in conducting compounds. r²SCAN had the right sign for 0 of 2 guests that mechanical tests find to strengthen NiAl's boundaries, or for 2 of 2 with the guest left where the cut finds it. No other compound was checked.", "doubts": ["Some of these results are doubtful; see the notes after them."], "with_the_guest_in_its_lowest_form_on_or_just_under_either_face": {"form": "0.7 Å beyond the outermost plane of a face that ends in Ni, with one Ni site left empty 2.4 Å away", "r²SCAN": {"site_without_the_guest": {"neighbours": "4 Si at a mean 2.23 Å"}, "guest_off_that_site_A": 2.37, "guest_to_neighbours_A": {"Si": [2.14], "Ni": [2.14]}, "largest_move_of_the_host_A": 0.41, "guest_Bader_charge_e": -1.02, "change_in_work_function_eV": 0.48, "segregation_energy_eV": -5.23}, "change_in_work_of_separation_eV_per_guest": {"r²SCAN": -2.61, "PBEsol": -2.25, "RPBE": -2.23}, "at_this_coverage": {"r²SCAN": {"J_m2": -0.46, "percent_of_the_clean_work": -19.1}}, "agreement": "The methods agree on the sign. In r²SCAN, PBEsol and RPBE it lowers the work of separation of the boundary. They span 0.38 eV, or 15% of the largest."}, "with_the_guest_left_where_that_cut_finds_it": {"form": "1.5 Å beneath the outermost plane of a face that ends in Si, though open to the vacuum, with one Ni site left empty 3.0 Å away", "r²SCAN": {"site_without_the_guest": {"neighbours": "8 Si at a mean 2.36 Å", "Voronoi_volume_A3": 12.1}, "guest_off_that_site_A": 3.05, "guest_to_neighbours_A": {"Si": [2.15, 2.29], "Ni": [2.25]}, "largest_move_of_the_host_A": 2.07, "guest_Bader_charge_e": -1.18, "change_in_work_function_eV": 0.14, "segregation_energy_eV": -2.24}, "change_in_work_of_separation_eV_per_guest": {"r²SCAN": 0.39, "PBEsol": 0.56, "RPBE": 0.41}, "at_this_coverage": {"r²SCAN": {"J_m2": 0.07, "percent_of_the_clean_work": 2.8}}, "agreement": "The methods agree on the sign. In r²SCAN, PBEsol and RPBE it raises the work of this parting, which isn't the easiest. They span 0.17 eV, or 30% of the largest."}, "notes_on_the_results": {"doubts": ["A form that counts on the faces moves three or more of the host's atoms by over 0.6 Å in this narrow cell, so its energy may depend on the coverage. ", "So its faces are metastable, and the value of a guest that disturbs them is unsure by up to about 0.9 eV."]}}, "structure": {"about": "The lowest form at the boundary, relaxed in r²SCAN, in Å, from the guest outwards. The boundary is normal to z.", "cell": [[5.386, 8.516, 0.0], [-5.386, 8.516, 0.0], [0.0, 0.0, 24.56]], "atoms": "S 0.00 0.00 0.00; Si -1.49 -0.04 1.58; Si 1.48 -0.06 1.59; Si -1.13 -0.90 -2.29; Si 1.38 -1.13 -2.21; Si 2.64 0.79 -1.38; Si -1.13 -2.79 0.79; Si -2.72 0.77 -1.40; Si 1.26 -2.83 0.68; Ni 2.77 1.65 0.67; Ni -2.77 1.66 0.65; Ni 0.00 0.61 3.29; Si -1.22 3.17 -0.14; Si 1.31 3.30 -0.20; Si 1.37 2.32 2.40; Si -1.38 2.31 2.43; Si -1.25 1.72 -3.12; Si 1.37 1.81 -3.12; Si -1.57 -3.32 -1.46; Ni 1.59 -3.32 -1.50; Ni -2.64 -1.91 2.28; Ni 0.14 0.04 -4.00; Ni 2.66 -1.91 2.31; Ni -0.06 3.38 -2.17; Si 4.09 -0.20 1.31; Si -4.11 -0.20 1.31; Ni -0.01 3.98 1.72; Si 1.33 -1.11 4.05; Si -1.33 -1.11 4.06; Si -4.05 -1.01 -2.22; Ni -2.55 -2.45 -3.30; Si 4.23 -0.76 -2.29; Ni -0.01 -4.55 1.73; Ni 2.95 -2.44 -3.30; Si 1.37 -3.64 3.27; Si -1.37 -3.65 3.30; Si -1.21 -1.62 -4.88; Si 1.52 -1.61 -4.86; Si 1.27 -5.19 -0.19; Si 1.32 1.50 4.97; Si -1.34 1.49 4.96; Si -4.03 1.82 -3.13; Si 4.14 1.74 -3.12; Si -1.16 -5.35 -0.12; Ni -0.08 -5.09 -2.18; Si -1.30 5.27 -1.52; Ni 1.44 5.24 -1.49; Ni 0.01 -2.79 4.97; Si -4.03 -1.10 4.00; Si 1.45 -4.15 -3.78; Si 4.03 -1.11 4.02; Si -1.30 5.64 0.84; Ni 2.67 3.17 4.13; Si -1.23 0.93 -5.65; Si 1.32 5.67 0.72; Ni -2.71 3.16 4.14; Si -1.21 -4.19 -3.98; Si 1.48 0.91 -5.66; Si 1.41 4.33 -3.79; Si -1.20 4.29 -3.99; Si 1.39 4.91 3.26; Si -1.39 4.88 3.32; Ni -2.60 2.62 -4.81; Ni 2.79 2.62 -4.80; Ni 2.68 -0.24 5.70; Ni -2.70 -0.25 5.70; Si -3.91 -1.59 -4.89; Si 4.04 1.46 4.91; Si -4.08 1.45 4.92; Ni 0.17 -3.32 -5.66; Ni -5.26 0.06 -4.04; Si 4.21 -1.61 -4.92; Si 1.33 -6.23 2.42; Si -1.34 -6.23 2.44; Si -3.90 0.93 -5.67; Si -1.35 -1.91 6.62; Si 1.36 -1.92 6.63; Ni -0.04 2.36 6.67; Si 4.15 0.93 -5.67; Ni -2.55 -0.74 -6.58; Ni -0.07 7.14 -0.34; Si -1.35 4.03 5.81; Si 1.34 4.03 5.83; Ni 2.83 -0.74 -6.59; Si -1.22 3.50 -6.47; Si -1.35 -4.49 5.81; Si 1.34 -4.49 5.82; Si 1.49 3.50 -6.48; Ni 0.12 1.79 -7.31; Si 1.32 0.62 7.40; Ni 0.02 5.73 4.95; Si -1.37 0.61 7.43; Ni 0.17 5.18 -5.68; Si -1.18 -2.44 -7.37; Si 1.47 -2.44 -7.38; Si 4.04 -1.90 6.61; Si -4.03 -1.92 6.62; Si -1.21 -5.01 -6.46; Si 1.49 -5.01 -6.47; Ni -0.01 -1.04 8.27; Si -1.20 0.12 -8.26; Si 1.48 0.12 -8.26; Si -4.07 0.62 7.40; Si 4.01 0.61 7.43; Ni 0.00 -7.97 3.21; Ni -2.66 -3.61 7.48; Ni 2.72 -3.61 7.47; Si 1.35 3.21 8.32; Ni -0.04 -6.18 6.63; Si -3.91 0.12 -8.25; Si -1.32 3.17 8.52; Ni 0.14 -1.54 -9.08; Si 4.18 0.12 -8.26; Si -1.23 2.66 -8.99; Si 1.51 2.68 -8.95; Ni -2.53 -4.14 -8.15; Ni 2.61 1.42 9.02; Ni -2.78 1.42 9.02; Ni -2.54 4.38 -8.15; Si -1.18 6.07 -7.38; Si -1.23 -2.82 9.15; Si 1.37 -2.72 9.16; Si 1.48 6.07 -7.38; Ni 0.12 -6.71 -7.32; Si 1.35 -5.31 8.30; Si 1.28 -0.22 10.02; Si -1.32 -5.35 8.51; Si -1.22 0.04 10.11; Ni -2.55 0.97 -9.92; Ni 2.84 0.97 -9.93; Si -1.22 -3.25 -9.89; Si 1.51 -3.25 -9.86; Si 1.51 -5.84 -8.95; Si -1.22 -5.85 -9.00; Si -4.10 -0.22 10.02; Si -1.23 5.70 9.15; Ni 0.20 4.13 10.11; Si 4.16 0.04 10.11; Si 1.37 5.80 9.16; Ni 0.20 -4.39 10.11; Si -1.16 -0.75 -10.94; Si 1.46 -0.76 -10.94; Si 1.51 2.28 10.79; Ni 0.15 3.56 -10.55; Ni -1.38 2.30 10.81; Ni -0.01 7.47 8.27; Si -1.22 5.26 -9.88; Si 1.51 5.27 -9.86; Si -2.50 -1.80 10.90; Si 2.89 -1.80 10.90; Ni 0.14 6.97 -9.07; Si -3.92 -0.76 -10.94; Ni 0.15 -4.95 -10.56; Si 1.46 1.92 -11.44; Si -3.88 2.28 10.79; Si 4.23 -0.75 -10.94; Si -1.20 1.90 -11.54; Ni 0.20 0.43 11.97; Ni -2.55 -2.58 -11.62; Ni 2.83 -2.58 -11.62; Si -3.93 1.92 -11.43; Ni -1.38 -6.21 10.81; Si -1.14 4.26 12.09; Si -1.14 -4.26 12.09; Si 1.33 -4.12 12.15; Si 1.33 4.39 12.15; Si -1.20 -6.62 -11.55; Ni 0.20 -8.09 11.97"}, "run_times": ["relaxations with the learned potential PET-MAD, which propose the guest's sites, 3 runs (96 to 168 atoms): 116 to 617 s each on 16 vCPUs (AMD EPYC, Intel Xeon).", "r²SCAN relaxation, 20 runs (96 to 168 atoms): 52 to 764 s each on 8 vCPUs (AMD EPYC, Intel Xeon).", "r²SCAN single point, with a search for lower electronic states, in the DFT code, 2 runs (96 atoms): 416 to 936 s each on 8 vCPUs (AMD EPYC, Intel Xeon).", "PBEsol stresses of the perfect crystal, for its lattice, in the DFT code (3 atoms): 6 s on 16 vCPUs (AMD EPYC).", "PBEsol single point, with a search for lower electronic states, in the DFT code, 2 runs (96 atoms): 155 to 729 s each on 8 vCPUs (AMD EPYC, Intel Xeon).", "RPBE stresses of the perfect crystal, for its lattice, in the DFT code (3 atoms): 6 s on 16 vCPUs (AMD EPYC).", "RPBE single point, with a search for lower electronic states, in the DFT code, 2 runs (96 atoms): 210 to 568 s each on 8 vCPUs (AMD EPYC, Intel Xeon).", "r²SCAN single point, with a search for lower electronic states, in the DFT code (168 atoms): 38 s on one H100.", "r²SCAN single point, with a search for lower electronic states, in the DFT code, 5 runs (168 atoms): 690 to 2,783 s each on 16 vCPUs (AMD EPYC, Intel Xeon).", "r²SCAN single point, with a search for lower electronic states, in the DFT code, 4 runs (168 atoms): 29 to 57 s each on one H200.", "PBEsol single point, with a search for lower electronic states, in the DFT code, 4 runs (168 atoms): 21 to 28 s each on one H200.", "RPBE single point, with a search for lower electronic states, in the DFT code, 4 runs (168 atoms): 21 to 27 s each on one H200.", "r²SCAN relaxation, 5 runs (168 atoms): 18 to 32 s each on one H200.", "r²SCAN relaxation, 3 runs (168 atoms): 389 to 579 s each on 16 vCPUs (AMD EPYC, Intel Xeon).", "PBEsol single point, with a search for lower electronic states, in the DFT code (168 atoms): 771 s on 16 vCPUs (Intel Xeon).", "RPBE single point, with a search for lower electronic states, in the DFT code (168 atoms): 331 s on 16 vCPUs (AMD EPYC)."]}